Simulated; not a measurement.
{"formula": "Fe2CuAl2", "space_group": "R-3m", "property": "Bader charges", "method": {"name": "r²SCAN, with Bader's analysis of the density", "program": "our DFT code", "known_error": "In our tests on over 100 crystals, our DFT code's and VASP's mean charges of an element differed by 0.01 e in the median, and by about 0.3 e at most, in perchlorates, where our DFT code's match a calculation with all the electrons."}, "notes": ["A Bader charge is not an oxidation state: in a salt it's usually smaller, and in an alloy it also counts how the atoms share the space.", "Our own script averages the atoms' charges, and gives any maximum of the density on a bond between two like atoms of a non-metal or metalloid to those atoms.", "Electrons between the atoms, as in an electride, count as an atom's unless the density has a maximum there.", "The remaining notes are on the crystal's structure and ground state.", "r²SCAN puts the magnetic metals Cr, Fe and Co too low in energy beside many of their compounds, so one that has been made can seem unstable, most of all where that element is among its competing phases.", "r²SCAN can give a metal moments that are too large, or that the real one lacks, and can choose the wrong order."], "values": {"mean_charges_e": {"Fe": -0.69, "Cu": -1.32, "Al": 1.35}, "mean_basin_volumes_Å3": {"Fe": 14.9, "Cu": 16.5, "Al": 8.2}}, "structure": {"cell": {"a": 4.086, "c": 13.001}, "sites": [["Fe", "6c", 0, 0, 0.193], ["Cu", "3a", 0, 0, 0], ["Al", "6c", 0, 0, 0.3977]], "relaxed_in": "r²SCAN", "starting_structure": "a calculated one from the Alexandria database"}, "ground_state": {"method": "r²SCAN", "program": "our DFT code", "energy_above_hull_meV_per_atom": 43, "magnetic_order": "antiferromagnetic"}, "run_times": {"this_property": ["Our DFT code, r²SCAN single point with Bader charges (10 atoms, 722 k-points, spin-polarised): 27 s on 16 vCPUs (Intel Xeon)."]}}